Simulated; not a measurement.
{"formula": "Ti4RhC2Se", "space_group": "P-6m2", "property": "plasma frequency and Fermi velocity", "method": {"name": "r²SCAN", "program": "The DFT code and BoltzTraP2 26.3.1", "known_error": "In our tests on 28 metals, its plasma frequencies missed the measured ones by 13% in the median and were mostly too high, most of all in the magnets Fe and FeSn, at 1.7 and 2.6 times the measured."}, "notes": ["BoltzTraP2 interpolated the bands from 192 irreducible k-points. The sums over the Fermi surface are at 300 K, without spin–orbit coupling. The plasma frequency is Drude's, unscreened. All electrons are taken to have one mean free path λ, which isn't calculated. Correlations that make electrons heavier are left out."], "structure": {"cell": {"a": 3.14, "c": 12.207}, "sites": [["Ti", "2g", 0, 0, 0.3488], ["Ti", "2h", "1/3", "2/3", 0.1607], ["Rh", "1a", 0, 0, 0], ["C", "2i", "2/3", "1/3", 0.2553], ["Se", "1d", "1/3", "2/3", 0.5]], "relaxed_in": "r²SCAN", "starting_structure": "a calculated one from the Open Quantum Materials Database"}, "values": {"plasma_frequency_eV": 3.01, "rms_fermi_velocity_1e5_m_per_s": 3.95, "resistivity_times_mean_free_path_1e-16_ohm_m2": 23.0, "lowest_plasma_frequency_eV": 1.73, "highest_plasma_frequency_eV": 3.48, "resistivity_times_mean_free_path_along_best_axis_1e-16_ohm_m2": 18.1, "resistivity_times_mean_free_path_along_worst_axis_1e-16_ohm_m2": 50.8}, "ground_state": {"method": "r²SCAN", "program": "dft", "energy_above_hull_meV_per_atom": 106, "magnetic_order": "none"}, "notes_on_the_results": {"notes": ["The plasma frequency is 3.48 eV in the ab plane and 1.73 along c, with a root mean square of 3.01. On their own k-mesh, these sums have 0.29 states per eV and atom at the Fermi level.", "The resistivity times λ is 18.1 × 10⁻¹⁶ Ω m² in the ab plane and 50.8 along c, with a harmonic mean of 23.0."]}, "run_times": {"this_property": ["r²SCAN single point with band energies, 2 runs (8 atoms, 588 k-points): 36 s (bands at 81 k-points) and 52 s (bands at 192 k-points) on 4 vCPUs (Intel Xeon).", "r²SCAN single point with band energies (8 atoms, 588 k-points, bands at 320 k-points): 26 s on 16 vCPUs (Intel Xeon).", "BoltzTraP2, band interpolation and Boltzmann transport, 2 runs (8 atoms, 7 bands): 6 s (81 irreducible k-points) and 6 s (192 irreducible k-points) on 4 vCPUs (AMD EPYC).", "Together these used 14 vCPU-minutes."]}}